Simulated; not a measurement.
{"formula": "K2MnU2S6", "space_group": "C2/m", "property": "relaxed structure and formation energy", "method": {"name": "r²SCAN+rVV10", "program": "dft", "known_error": "On compounds of Pa to Cm in our tests, with or without rVV10, it missed over 50 measured formation enthalpies by 0.07 to 0.08 eV per atom and 147 volumes by 2.2% on average. Its competing phases and elements may have used any of our builds. Put on one zero, their energies agreed within 0.13 meV per atom in nine of ten, but about one magnetic run in fifty ended in another state."}, "notes": ["A learned potential took the relaxation's first steps, and DFT finished it. No distortion of lower symmetry was looked for, except any that an order of spins or orbitals brings, so the crystal may be unstable against one.", "The values with spin–orbit coupling rest on a further run, with no atom moved and the spins started along c. All the others leave it out. With Pa to Cm we haven't tested the coupling's effect on the formation energy against measurement, and it can differ much between functionals and between programs.", "The hull is built from a list of measured and predicted phases of these elements, in the same method. Most of those were relaxed by a learned potential and then loosely by DFT, which in a few left the potential's cell as it was.", "In our tests the cohesive energies of 22 transition metals missed by 0.4 eV per atom on average, and a compound carries its elements' errors in proportion.", "In our tests the cohesive energies of Th to Cm missed by up to 1 eV per atom.", "A label such as S1 counts that element's sites, in the structure's order.", "Our list of phases has no other structure of this formula, so none was compared.", "A partly filled 5f shell has several states in r²SCAN, and a calculation can end in one that is up to 0.1 eV per atom above the lowest, with another gap and another ranking of the magnetic orders.", "The moments on uranium are the spins alone, without the orbital moment, which opposes the spin and is usually as large or larger. The real moments on uranium, and their order, may be quite different, or they may vanish.", "Uranium has no stable isotope, so this crystal is radioactive.", "r²SCAN+rVV10 can give a metal moments that are too large, or that the real one lacks, and can choose the wrong order."], "caution": "Some of these results are doubtful; see the notes after them.", "structure": {"cell": {"a": 6.796, "b": 11.802, "c": 7.718, "beta": 106.79}, "sites": [["K", "4g", 0, 0.1635, 0], ["Mn", "2c", 0, 0, 0.5], ["U", "4h", 0, 0.3345, 0.5], ["S", "4i", 0.2587, 0, 0.3083], ["S", "8j", 0.2296, 0.167, 0.6975]], "relaxed_in": "r²SCAN+rVV10", "before_relaxation": {"source": "a calculated one from the Alexandria database", "space_group": "C2/m", "cell": {"a": 6.779, "b": 11.765, "c": 7.855, "beta": 106.25}, "sites": [["K", "4g", 0, 0.1645, 0], ["Mn", "2c", 0, 0, 0.5], ["U", "4h", 0, 0.3345, 0.5], ["S", "4i", 0.2579, 0, 0.3105], ["S", "8j", 0.2266, 0.1656, 0.6925]]}}, "values": {"formation_energy_eV_per_atom": -1.608, "energy_above_hull_meV_per_atom": 39, "cohesive_energy_eV_per_atom": 4.86, "band_gap_eV": 0.0, "states_at_fermi_level_per_eV_per_atom": 0.2, "unenhanced_sommerfeld_coefficient_mJ_per_K2_per_mol_of_atoms": 0.46, "density_g_per_cm3": 4.49, "volume_Å3_per_atom": 26.94, "magnetic_order": "ferromagnetic", "kind_of_order_is_decided_in_this_method": false, "net_moment_μB_per_formula_unit": 9.0, "formation_energy_with_spin_orbit_eV_per_atom": -1.614, "band_gap_with_spin_orbit_eV": 0.0, "states_at_fermi_level_with_spin_orbit_per_eV_per_atom": 0.21, "dimensions_of_bonding": 3, "is_polar": false, "nearest_neighbours_Å": {"Mn–S": 2.6, "U–S": 2.7, "K–S": 3.16}, "neighbours": {"K": "6 S (2 at 3.16, 2 at 3.17 and 2 at 3.22 Å) [KS₆ octahedron, angles 75 to 106°]", "Mn": "6 S (2 at 2.60 and 4 at 2.70 Å) [MnS₆ octahedron, angles 86 to 94°]", "U": "6 S at 2.70 Å [US₆ octahedron, angles 85 to 96°]", "S1": "1 Mn at 2.60 Å, 2 U at 2.70 Å and 2 K at 3.17 Å", "S2": "1 Mn at 2.70 Å, 2 U at 2.70 Å and 2 K at 3.16 and 3.22 Å"}, "shortest_distances_of_other_pairs_Å": {"K–K": 3.86, "U–U": 3.91, "Mn–U": 3.92}, "lowest_mixture_of_other_formulas": [{"formula": "K2US3", "space_group": "C2/m", "share_of_atoms": 0.545, "formation_energy_eV_per_atom": -1.746, "structure_is_by_analogy": true}, {"formula": "MnUS3", "space_group": "Cmcm", "share_of_atoms": 0.455, "formation_energy_eV_per_atom": -1.53, "structure_is_by_analogy": true}], "energy_above_that_mixture_meV_per_atom": 39}, "notes_on_the_results": {"notes": ["The states at the Fermi level are averaged over about 0.1 eV. Its bands overlap so little that this average may be what gives it most of them, so they and the Sommerfeld coefficient are only rough.", "Through its 6 S, Mn shares edges with 6 U. Through its 6 S, U shares edges with 3 Mn and 3 U. That count leaves out K.", "The formation energy is relative to bcc K, antiferromagnetic δ-Mn (lower in r²SCAN+rVV10 than its usual form), α-U and orthorhombic S₈.", "The magnetic order is undecided, since the lowest states are too close to rank with confidence.", "It has no gap, as the valence and conduction bands overlap, by at least 0.04 eV. r²SCAN puts the filled 5f levels of uranium too high and the empty ones too low, which can close a gap, and then makes its magnetic order unreliable.", "With spin–orbit coupling any gap is at most 0.01 eV.", "Its bands, in r²SCAN+rVV10, touch or overlap only slightly, and that functional can close a real gap."]}, "run_times": {"relaxation_and_ground_state": ["The learned potential PET-OMat, first guess at the structure, which DFT may not use (11 atoms): 15 s on 4 vCPUs (Intel Xeon).", "r²SCAN+rVV10 single point (11 atoms, 40 k-points, spin-polarised): 34 s on 4 vCPUs (Intel Xeon).", "r²SCAN+rVV10 single point, 21 runs (spin-polarised): from 15 s (22 atoms, 54 k-points, light settings) to 2.4 min (44 atoms, 120 k-points) on 16 vCPUs (Intel Xeon), summing to 14 min.", "r²SCAN+rVV10 relaxation (11 atoms, 180 k-points, spin-polarised, 6 steps): 4.9 min on 16 vCPUs (Intel Xeon).", "r²SCAN+rVV10 single point with band energies, 4 runs (11 atoms, 480 k-points, spin-polarised): from 57 s (bands at 11 k-points) to 85 s (bands at 227 k-points) on 16 vCPUs (Intel Xeon), summing to 4.4 min.", "r²SCAN+rVV10 single point with density of states (11 atoms, 80 k-points, 640-point k-mesh for the density of states, spin-polarised): 60 s on 16 vCPUs (Intel Xeon).", "r²SCAN+rVV10+SOC single point with density of states (11 atoms, 80 k-points, 640-point k-mesh for the density of states): 6.4 min on 16 vCPUs (Intel Xeon).", "r²SCAN+rVV10+SOC single point with band energies (11 atoms, 80 k-points, bands at 13 k-points): 30 s on 16 vCPUs (Intel Xeon).", "Together these used 8.3 vCPU-hours."]}}